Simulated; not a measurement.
{"formula": "C4H13Cl2N5O2", "space_group": "C2/c", "property": "band gap under pressure", "method": {"name": "r²SCAN+rVV10, from cells of slightly less and more volume with the shape and atoms relaxed, at 0 K", "program": "dft", "known_error": "In our tests of r²SCAN on nine mostly stiff crystals without moments, the gap's dE/d ln V was on average 1.0 eV from the measured one and its dE/dP 7 meV per GPa, though a soft crystal's error per GPa can be many times that."}, "notes": ["Its molecules, chains or layers are only weakly bound to one another, so the modulus, and any slope per GPa, is rough.", "The remaining notes are on the crystal's structure and ground state.", "In a crystal of molecules, the gap in r²SCAN+rVV10 was typically 35 to 45% narrower than by G₀W₀ in our tests."], "caution": "Some of these results are doubtful; see the notes after them.", "structure": {"cell": {"a": 13.697, "b": 8.398, "c": 9.258, "beta": 109.71}, "sites": [["C", "4e", 0, 0.0106, 0.25], ["C", "4e", 0, 0.6804, 0.25], ["C", "8f", 0.0596, 0.2351, 0.8785], ["H", "4e", 0, 0.5519, 0.25], ["H", "8f", 0.0463, 0.2299, 0.3434], ["H", "8f", 0.1058, 0.0112, 0.9693], ["H", "8f", 0.1252, 0.4211, 0.0183], ["H", "8f", 0.1648, 0.2316, 0.0949], ["H", "8f", 0.1594, 0.2955, 0.5712], ["H", "8f", 0.183, 0.3807, 0.4371], ["O", "8f", 0.1275, 0.3606, 0.4802], ["N", "4e", 0, 0.1664, 0.25], ["N", "8f", 0.0561, 0.0715, 0.8751], ["N", "8f", 0.1196, 0.3002, 0.0082], ["Cl", "8f", 0.2154, 0.053, 0.6773]], "relaxed_in": "r²SCAN+rVV10", "starting_structure": "a measured one from the Crystallography Open Database"}, "values": {"gap_slope_with_pressure_meV_per_GPa": -53.9, "gap_slope_with_log_volume_eV": 0.76, "least_direct_gap_slope_with_log_volume_eV": 0.52, "hydrostatic_bulk_modulus_GPa": 14.2}, "ground_state": {"method": "r²SCAN+rVV10", "program": "dft", "energy_above_hull_meV_per_atom": 75, "band_gap_eV": 3.97, "magnetic_order": "none"}, "notes_on_the_results": {"notes": ["With 2% less and more volume (steps of 0.02 in ln V), and the shape and atoms relaxed, the pressure changes by +0.31 and −0.26 GPa, which is a bulk modulus of 14.2 GPa. Each 1% of volume changes a by 0.60%, b by 0.17% and c by 0.37%, and the angles too.", "The r²SCAN+rVV10 gap changes by −16 meV when squeezed and by +15 meV when stretched, so dE/d ln V is 0.76 eV and dE/dP is −53.9 meV per GPa.", "The least direct gap changes by −14 meV when squeezed and by +7 meV when stretched, so its dE/d ln V is 0.52 eV and its dE/dP is −36.4 meV per GPa. The two sides differ, so that slope is rough.", "A slope of under 1 eV in the volume is within the method's error, so even its sign is unsure.", "The remaining notes are on the crystal's structure and ground state.", "Its volume ends 5% smaller than in the measured structure from which it began. The calculation leaves out thermal and zero-point expansion."]}, "run_times": {"this_property": ["r²SCAN+rVV10 relaxation in a fixed cell, 9 runs (52 atoms, 72 k-points): from 20 s (2 steps) to 56 s (6 steps) on 16 vCPUs, summing to 4.8 min.", "r²SCAN+rVV10 single point with band energies, 3 runs (52 atoms, 24 k-points, bands at 32 k-points): 9 to 13 s each on 16 vCPUs, summing to 34 s.", "Together these used 86 vCPU-minutes."]}}